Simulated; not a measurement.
{"formula": "C18H18Bi2Br6S4", "space_group": "P-1", "property": "relaxed structure and formation energy", "method": {"name": "r²SCAN+rVV10", "program": "our DFT code", "known_error": "On molecular and organic crystals with hydrogen in our tests, none with a Hubbard U, it put 14 formation energies 0.1 eV per atom below their measured enthalpies, and made volumes 5% too small, on average. Its competing phases and elements may have used one too. Put on one zero, their energies agreed within 0.13 meV per atom in nine of ten, but about one magnetic run in fifty ended in another state."}, "notes": ["The values with spin–orbit coupling rest on a further run, with no atom moved. All the others leave it out. In our tests on six compounds, our DFT code and VASP differed by 0.01 eV per atom on average in the coupling's effect on the formation energy.", "The hull is built from a list of measured and predicted phases of these elements, in the same method. Most of those were relaxed by a learned potential and then loosely by DFT, which in a few left the potential's cell as it was.", "Without spin–orbit coupling, which lowers free atoms of Tl, Pb, Bi and Po, the cohesive energy is too high.", "The formation energy leaves out zero-point energy, which matters with so much hydrogen.", "An organic compound can lie far above the hull and still keep, since its bonds change only over high barriers.", "The groups are judged by their atoms' distances, and leave out bonds to metals.", "A label such as C1 counts that element's sites, in the structure's order.", "Our list of phases has no other structure of this formula, so none was compared.", "Without spin–orbit coupling, the gap in r²SCAN+rVV10 of a compound of Pb, Bi or Po can be far wider than the real one, as it is in PbTe and Bi₂Te₃.", "With spin–orbit coupling a gap in r²SCAN+rVV10 is usually too narrow, so it needn't be nearer the real one than the gap without."], "values": {"formation_energy_eV_per_atom": -0.117, "energy_above_hull_meV_per_atom": 139, "cohesive_energy_eV_per_atom": 4.43, "band_gap_eV": 2.43, "gap_is_direct": false, "least_direct_gap_eV": 2.51, "density_g_per_cm3": 3.0, "volume_Å3_per_atom": 14.51, "magnetic_order": "none", "formation_energy_with_spin_orbit_eV_per_atom": -0.103, "band_gap_with_spin_orbit_eV": 1.77, "least_direct_gap_with_spin_orbit_eV": 1.85, "covalent_groups_of_non_metals_per_formula_unit": {"C18H18S4": 1}, "dimensions_of_bonding": 2, "is_polar": false, "nearest_neighbours_Å": {"C–H": 1.08, "C–C": 1.21, "C–S": 1.76, "Bi–Br": 2.72}, "neighbours": {"Bi": "5 Br at 2.72 to 3.06 Å and 2 S at 3.00 and 3.30 Å", "C1 and C3": "2 C at 1.39 to 1.41 Å (119 to 120° apart) and 1 S at 1.76 to 1.77 Å", "C2, C5 and C6": "1 H at 1.08 Å and 2 C at 1.38 to 1.41 Å (C–C–C 120 to 121°)", "C4 and C7": "3 H at 1.09 Å and 1 S at 1.79 to 1.82 Å", "C8": "3 C (1 at 1.40 and 2 at 1.41 Å)", "C9": "2 C at 1.21 and 1.41 Å (179° apart)", "H1, H2, H3, H4, H5, H6, H7, H8 and H9": "1 C at 1.08 to 1.09 Å", "S1 and S2": "2 C at 1.76 to 1.82 Å (103 to 104° apart) and 1 Bi at 3.00 to 3.30 Å", "Br1 and Br3": "2 Bi at 2.82 to 3.06 Å (91 to 98° apart)", "Br2": "1 Bi at 2.72 Å"}, "shortest_distances_of_other_pairs_Å": {"Bi–C": 3.48}, "lowest_mixture_of_other_formulas": [{"formula": "CH4", "space_group": "I-43m", "share_of_atoms": 0.469, "formation_energy_eV_per_atom": -0.258, "structure_is_from": "the Materials Project"}, {"formula": "C", "share_of_atoms": 0.281}, {"formula": "BiBr3", "space_group": "C2/m", "share_of_atoms": 0.167, "formation_energy_eV_per_atom": -0.814, "structure_is_from": "the Materials Project"}, {"formula": "S", "share_of_atoms": 0.083}], "energy_above_that_mixture_meV_per_atom": 139}, "measured": ["Measured at 100 K: a = 6.916 Å, b = 9.543 Å, c = 11.523 Å, α = 91.37°, β = 95.34° and γ = 109.36° (Inorganic Chemistry, 2005; COD 4310118). The relaxed volume is 2.3% smaller. In the measured cell, the relaxed fractional coordinates put every atom but H within 0.15 Å of its measured place, and every H within 0.50 Å. A measured place of H is often rough, above all where it was found with X-rays, which hardly see H and put it too near the atom that it is bonded to.", "Measured: volume 14.86 Å³/atom (100 K, diffraction)."], "structure": {"cell": {"a": 6.908, "b": 9.369, "c": 11.502, "alpha": 90.81, "beta": 95.22, "gamma": 109.85}, "sites": [["Bi", "2i", 0.2014, 0.4535, 0.3925], ["C", "2i", 0.0111, 0.2019, 0.1506], ["C", "2i", 0.0657, 0.2294, 0.0372], ["C", "2i", 0.0952, 0.1104, 0.2201], ["C", "2i", 0.1951, 0.591, 0.888], ["C", "2i", 0.2084, 0.1734, 0.9951], ["C", "2i", 0.2383, 0.0541, 0.1778], ["C", "2i", 0.2433, 0.0235, 0.6507], ["C", "2i", 0.2984, 0.086, 0.0648], ["C", "2i", 0.4402, 0.0262, 0.0202], ["H", "2i", -0.003, 0.2946, 0.981], ["H", "2i", 0.0474, 0.5081, 0.905], ["H", "2i", 0.251, 0.1968, 0.9072], ["H", "2i", 0.2687, 0.1398, 0.6266], ["H", "2i", 0.2806, 0.6536, 0.9679], ["H", "2i", 0.2887, 0.535, 0.8474], ["H", "2i", 0.3013, 0.9834, 0.232], ["H", "2i", 0.3062, 1.0224, 0.7408], ["H", "2i", 0.3162, -0.0313, 0.5928], ["S", "2i", 0.0348, 0.0796, 0.3661], ["S", "2i", 0.1523, 0.7194, 0.7833], ["Br", "2i", 0.0139, 0.3393, 0.619], ["Br", "2i", 0.3914, 0.5876, 0.2058], ["Br", "2i", 0.4718, 0.6849, 0.5541]], "relaxed_in": "r²SCAN+rVV10", "before_relaxation": {"source": "a measured one from the Crystallography Open Database", "space_group": "P-1", "cell": {"a": 6.916, "b": 9.543, "c": 11.523, "alpha": 91.37, "beta": 95.34, "gamma": 109.36}, "sites": [["Bi", "2i", 0.207, 0.4688, 0.39], ["C", "2i", 0.0147, 0.2044, 0.1519], ["C", "2i", 0.0706, 0.2313, 0.0395], ["C", "2i", 0.0949, 0.1122, 0.2205], ["C", "2i", 0.2007, 0.5961, 0.888], ["C", "2i", 0.2112, 0.174, 0.9969], ["C", "2i", 0.2363, 0.0548, 0.1775], ["C", "2i", 0.2406, 0.0297, 0.6564], ["C", "2i", 0.2969, 0.0854, 0.0653], ["C", "2i", 0.4405, 0.0251, 0.0198], ["H", "2i", 0.0117, 0.2895, 0.9916], ["H", "2i", 0.0706, 0.5255, 0.9081], ["H", "2i", 0.25, 0.1948, 0.9205], ["H", "2i", 0.2559, 0.135, 0.6679], ["H", "2i", 0.2776, 0.6558, 0.9583], ["H", "2i", 0.2828, 0.5413, 0.8559], ["H", "2i", 0.2924, 0.9942, 0.2245], ["H", "2i", 0.3057, 0.9982, 0.7255], ["H", "2i", 0.3071, 0.0154, 0.5877], ["S", "2i", 0.0321, 0.0811, 0.3656], ["S", "2i", 0.1475, 0.716, 0.7815], ["Br", "2i", 0.0168, 0.3445, 0.6211], ["Br", "2i", 0.3916, 0.5872, 0.2062], ["Br", "2i", 0.4713, 0.6846, 0.5501]]}}, "notes_on_the_results": {"notes": ["DFT reaches this structure both by itself and after a learned potential has taken the relaxation's first steps. No distortion of lower symmetry was looked for, except any that an order of spins or orbitals brings, so the crystal may be unstable against one.", "Through its 2 S and 5 Br, Bi shares edges with 2 Bi. That count leaves out C.", "The strongest bonds, judged by their lengths, form layers, and the shortest contact between those is H–H at 2.13 Å. Between atoms other than H it is S–S at 3.44 Å.", "The formation energy is relative to rhombohedral Bi, graphite, H₂ molecules, orthorhombic S₈ and solid Br₂.", "No moments survive from a start with parallel spins.", "The band gap is indirect, from the zone-boundary point k = (0.5, −0.5, 0) to a point near k = (−0.02, 0.33, 0.19). The least direct gap lies at a point near k = (−0.02, 0.33, 0.19). Here k is in the reciprocal axes of the conventional cell."]}, "run_times": {"relaxation_and_ground_state": ["The learned potential PET-MAD, first guess at the structure, which DFT may not use (48 atoms): 28 s on 4 vCPUs (AMD EPYC).", "Our DFT code, r²SCAN+rVV10 single point, 3 runs (48 atoms, 12 k-points): from 10 s to 18 s (spin-polarised) on 16 vCPUs (AMD EPYC), summing to 42 s.", "Our DFT code, r²SCAN+rVV10 relaxation, 5 runs (48 atoms): from 11 s (18 k-points, 2 steps) to 37 s (12 k-points, 14 steps) on 16 vCPUs (AMD EPYC), summing to 1.8 min.", "Our DFT code, r²SCAN+rVV10 single point with band energies, 3 runs (48 atoms, 18 k-points): from 14 s (bands at 30 k-points) to 32 s (bands at 95 k-points) on 16 vCPUs (AMD EPYC), summing to 66 s.", "Our DFT code, r²SCAN+rVV10+SOC single point with band energies, 2 runs (48 atoms, 12 k-points): 27 s (bands at 12 k-points) and 28 s (with a search for the band edges over many further k-points) on 16 vCPUs (AMD EPYC).", "Together these used 74 vCPU-minutes."]}}